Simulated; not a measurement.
{"formula": "K2TlUSe4", "space_group": "P2/m", "property": "relaxed structure and formation energy", "method": {"name": "r²SCAN+rVV10", "program": "dft", "known_error": "On compounds of Pa to Cm in our tests, with or without rVV10, it missed over 50 measured formation enthalpies by 0.07 to 0.08 eV per atom and 147 volumes by 2.2% on average. Its competing phases and elements may have used any of our builds. Put on one zero, their energies agreed within 0.13 meV per atom in nine of ten, but about one magnetic run in fifty ended in another state."}, "notes": ["A learned potential took the relaxation's first steps, and DFT finished it. No distortion of lower symmetry was looked for, except any that an order of spins or orbitals brings, so the crystal may be unstable against one.", "The values with spin–orbit coupling rest on a further run, with no atom moved and the spins started along c. All the others leave it out. With Pa to Cm we haven't tested the coupling's effect on the formation energy against measurement, and it can differ much between functionals and between programs.", "The hull is built from a list of measured and predicted phases of these elements, in the same method. Most of those were relaxed by a learned potential and then loosely by DFT, which in a few left the potential's cell as it was.", "In our tests the cohesive energies of Th to Cm missed by up to 1 eV per atom.", "Without spin–orbit coupling, which lowers free atoms of Tl, Pb, Bi and Po, the cohesive energy is too high.", "A label such as K1 counts that element's sites, in the structure's order.", "The formation energy is relative to bcc K, hcp Tl, α-U and trigonal Se.", "Our list of phases has no other structure of this formula, so none was compared.", "A partly filled 5f shell has several states in r²SCAN, and a calculation can end in one that is up to 0.1 eV per atom above the lowest, with another gap and another ranking of the magnetic orders.", "The moments on uranium are the spins alone, without the orbital moment, which opposes the spin and is usually as large or larger. The real moments on uranium, and their order, may be quite different, or they may vanish.", "Uranium has no stable isotope, so this crystal is radioactive.", "Its gap is called direct or indirect in the zone of the magnetic cell, which is twice as large as the crystal's primitive cell and folds its bands. r²SCAN puts the filled 5f levels of uranium too high and the empty ones too low, so the real gap may be much wider than r²SCAN's.", "Its two gaps alone don't show whether spin–orbit coupling has inverted the bands.", "With spin–orbit coupling a gap in r²SCAN+rVV10 is usually too narrow, unless the bands are inverted, so it needn't be nearer the real one than the gap without.", "r²SCAN+rVV10 can choose the wrong magnetic order, or give one to a crystal that really has none."], "values": {"formation_energy_eV_per_atom": -1.272, "energy_above_hull_meV_per_atom": 30, "cohesive_energy_eV_per_atom": 3.9, "band_gap_eV": 0.51, "gap_is_direct": false, "least_direct_gap_eV": 0.63, "density_g_per_cm3": 5.6, "volume_Å3_per_atom": 31.0, "magnetic_order": "antiferromagnetic", "kind_of_order_is_decided_in_this_method": true, "net_moment_μB_per_formula_unit": 0.0, "formation_energy_with_spin_orbit_eV_per_atom": -1.267, "band_gap_with_spin_orbit_eV": 0.31, "dimensions_of_bonding": 3, "is_polar": false, "nearest_neighbours_Å": {"U–Se": 2.67, "Tl–Se": 3.16, "K–Se": 3.19}, "neighbours": {"K1": "6 Se (4 at 3.44 and 2 at 3.64 Å) [KSe₆ octahedron, angles 77 to 103°]", "K2": "6 Se at 3.19 Å [KSe₆ octahedron, angles 77 to 103°]", "Tl": "6 Se (4 at 3.16 and 2 at 3.17 Å) [TlSe₆ octahedron, angles 75 to 105°]", "U": "6 Se (2 at 2.67 and 4 at 2.86 Å) [USe₆ octahedron, angles 83 to 97°]", "Se1": "1 U at 2.67 Å, 2 Tl at 3.16 Å and 3 K (2 at 3.19 and 1 at 3.64 Å)", "Se2": "2 U at 2.86 Å (97° apart), 1 Tl at 3.17 Å and 3 K (1 at 3.19 and 2 at 3.44 Å)"}, "lowest_mixture_of_other_formulas": [{"formula": "K2USe3", "space_group": "C2/m", "share_of_atoms": 0.571, "formation_energy_eV_per_atom": -1.606, "structure_is_by_analogy": true}, {"formula": "KTlSe2", "space_group": "I4/mcm", "share_of_atoms": 0.214, "formation_energy_eV_per_atom": -0.808, "structure_is_from": "the Materials Project"}, {"formula": "Tl4USe4", "space_group": "C2/m", "share_of_atoms": 0.161, "formation_energy_eV_per_atom": -0.854, "structure_is_from": "Alexandria"}, {"formula": "KU2Se6", "space_group": "Immm", "share_of_atoms": 0.054, "formation_energy_eV_per_atom": -1.362, "structure_is_from": "the Materials Project"}], "energy_above_that_mixture_meV_per_atom": 30}, "structure": {"cell": {"a": 7.714, "b": 4.293, "c": 7.878, "beta": 108.11}, "sites": [["K", "1a", 0, 0, 0], ["K", "1f", 0, 0.5, 0.5], ["Tl", "1e", 0.5, 0.5, 0], ["U", "1g", 0.5, 0, 0.5], ["Se", "2m", 0.2914, 0, 0.715], ["Se", "2n", 0.2952, 0.5, 0.2927]], "relaxed_in": "r²SCAN+rVV10", "before_relaxation": {"source": "a calculated one from the Alexandria database", "space_group": "P2/m", "cell": {"a": 7.868, "b": 4.323, "c": 7.992, "beta": 108.23}, "sites": [["K", "1a", 0, 0, 0], ["K", "1f", 0, 0.5, 0.5], ["Tl", "1e", 0.5, 0.5, 0], ["U", "1g", 0.5, 0, 0.5], ["Se", "2m", 0.2945, 0, 0.7114], ["Se", "2n", 0.2983, 0.5, 0.2956]]}}, "notes_on_the_results": {"notes": ["Through its 6 Se, Tl shares edges with 2 Tl and 4 U. Through its 6 Se, U shares edges with 4 Tl and 2 U. That count leaves out K."]}, "run_times": {"relaxation_and_ground_state": ["The learned potential PET-OMat, first guess at the structure, which DFT may not use (8 atoms): 7 s on 4 vCPUs (AMD EPYC).", "r²SCAN+rVV10 single point (8 atoms, 36 k-points, spin-polarised): 83 s on 4 vCPUs (Intel Xeon).", "r²SCAN+rVV10 single point, 4 runs (spin-polarised): from 28 s (8 atoms, 128 k-points, light settings) to 88 s (16 atoms, 70 k-points, light settings) on 16 vCPUs (Intel Xeon), summing to 4.2 min.", "r²SCAN+rVV10 relaxation, 5 runs (spin-polarised): from 98 s (8 atoms, 144 k-points, 4 steps) to 7.2 min (16 atoms, 192 k-points, 4 steps) on 16 vCPUs (Intel Xeon), summing to 18 min.", "r²SCAN+rVV10 single point (8 atoms, 120 k-points, light settings): 28 s on 4 vCPUs (Intel Xeon).", "r²SCAN+rVV10 single point, 8 runs (spin-polarised, light settings): from 9 s (8 atoms, 140 k-points) to 28 s (16 atoms, 64 k-points) on 16 vCPUs, summing to 2.4 min.", "r²SCAN+rVV10 single point with band energies, 3 runs (16 atoms, spin-polarised): from 24 s (30 k-points, bands at 12 k-points) to 1.7 min (192 k-points, bands at 106 k-points) on 16 vCPUs (Intel Xeon), summing to 3.1 min.", "r²SCAN+rVV10+SOC single point with band energies, 2 runs (16 atoms, 30 k-points): 35 s (bands at 12 k-points) and 95 s (with a search for the band edges over many further k-points) on 16 vCPUs.", "Together these used 8.2 vCPU-hours."]}}